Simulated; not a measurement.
{"formula": "TlC6OF5", "space_group": "P-1", "property": "large polarons", "method": {"name": "r²SCAN+rVV10, by Fröhlich's model and Feynman's solution of it, from the band masses, the Born charges and the vibrations at Γ, with the response to a field in r²SCAN", "program": "dft", "known_error": "In our tests on six simple semiconductors and halides, the electrons' coupling lay within 20% of the value that follows from measurements in five (listed by Devreese, arXiv:cond-mat/0004497) and was half of it in CuCl (whose measured phonon we took from memory), and holes, edges of d or f bands and compounds of Pb, Bi or Po weren't tested."}, "notes": ["Spin–orbit coupling is left out. Where an edge is made of the levels of Tl, other than s levels, it can change that carrier's mass severalfold, and the other values change with the mass.", "Masses are in electron masses, at the polar phonons' energy from each band edge, and α is the Fröhlich coupling. The model leaves out short-range forces, which can trap a carrier whatever its α.", "Here k is in the reciprocal vectors of the cell that is given.", "The remaining notes are on the crystal's structure and ground state.", "The gap in r²SCAN+rVV10 is typically 20 to 30% too narrow, by our tests."], "caution": "Some of these results are doubtful; see the notes after them.", "structure": {"cell": {"a": 4.161, "b": 8.913, "c": 9.683, "alpha": 109.17, "beta": 102.21, "gamma": 88.6}, "sites": [["Tl", "2i", 0.1975, 0.344, 0.3215], ["C", "2i", 0.0097, 0.8825, 0.3057], ["C", "2i", 0.0241, 0.2258, 0.6232], ["C", "2i", 0.2023, 0.1278, 0.8288], ["C", "2i", 0.2679, 0.3501, 0.6801], ["C", "2i", 0.4462, 0.2485, 0.8895], ["C", "2i", 0.4768, 0.3555, 0.8164], ["O", "2i", 0.2927, 0.454, 0.6127], ["F", "2i", 0.1715, 0.0232, 0.8979], ["F", "2i", 0.1918, 0.7869, 0.5063], ["F", "2i", 0.252, 0.9959, 0.3648], ["F", "2i", 0.2789, 0.5309, 0.1214], ["F", "2i", 0.3446, 0.7394, 0.9811]], "relaxed_in": "r²SCAN+rVV10", "starting_structure": "a measured one from the Crystallography Open Database"}, "values": {"electron_frohlich_coupling": null, "electron_polaron_binding_meV": null, "electron_polaron_mass_m_e": null, "hole_frohlich_coupling": null, "hole_polaron_binding_meV": null, "hole_polaron_mass_m_e": null, "mean_longitudinal_polar_phonon_meV": null}, "ground_state": {"method": "r²SCAN+rVV10", "program": "dft", "energy_above_hull_meV_per_atom": 357, "magnetic_order": "none"}, "notes_on_the_results": {"notes": ["A polar vibration is so soft that the coupling depends on small errors in the forces. The lowest polar one lies at 32 cm⁻¹, and its kinetic energy is 48% F, 34% Tl and 18% C. Adding (2.5 meV)² to the square of each vibration's energy changes the coupling by more than our limit of 8%.", "ε∞ is 2.91 and ε₀ is 5.07, and 1/ε∞ − 1/ε₀, as a mean over directions, is 0.147. The longitudinal polar modes that screen most lie between 6 and 127 meV. One mean stands for them only roughly. Of all this, only ε∞ counts as a value.", "Electrons, at the zone-boundary point k = (0, 0.5, −0.5): the conductivity mass is 0.69, and α uses ⟨√m⟩² = 0.69. Summed over the polar modes, α is 3.74, and with a mean phonon of 19 meV the length √(ħ/2mω) is 16.9 Å. The polaron is bound by 76.2 meV, and its mass is 1.6. None of these numbers for the electrons counts as a value, since they rest on that soft vibration.", "Holes, at the zone-boundary point k = (0.5, 0, 0): the conductivity mass is 3.3, and α uses ⟨√m⟩² = 3.4. Summed over the polar modes, α is 8.26, and with a mean phonon of 19 meV the length √(ħ/2mω) is 7.7 Å. The polaron is bound by 195 meV, and its mass is 150. The polaron's binding and mass are unsure, since so strongly coupled a carrier may well trap itself and hop, which a large polaron's model doesn't describe. Another valley at Γ, 0.07 eV further from the gap, is left out. None of these numbers for the holes counts as a value, since they rest on that soft vibration.", "The remaining notes are on the crystal's structure and ground state.", "Its volume ends 5% smaller than in the measured structure from which it began. The calculation leaves out thermal and zero-point expansion."]}, "run_times": {"this_property": ["r²SCAN+rVV10 finite-difference Γ-point phonons with their ground state (26 atoms, 60 k-points): 15 min on 16 vCPUs (Intel Xeon).", "r²SCAN DFPT permittivity and Born charges with their ground state (26 atoms, 60 k-points, further k-points of its own for the field's response): 80 s on 16 vCPUs (Intel Xeon).", "r²SCAN+rVV10 single point with band energies, 5 runs (26 atoms, 36 k-points): from 4 s (bands at 7 k-points) to 28 s (bands at 189 k-points) on 16 vCPUs, summing to 62 s.", "Together these used 4.6 vCPU-hours."]}}